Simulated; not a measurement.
{"formula": "Pd9In2Te", "space_group": "P4/mmm", "property": "electric field gradients and quadrupole couplings", "method": {"name": "r²SCAN", "program": "dft", "known_error": "In our tests on 74 crystals, 83 quadrupole couplings of various elements lay typically 10% from the measured ones, and within 25% four times in five, though small ones can be far off."}, "notes": ["Spin–orbit coupling is left out, which can move the gradients at and beside In and Te. In our tests it moved some heavy elements' by next to nothing, and Bi's in Bi₂Se₃ by over half."], "caution": "Some of these results are doubtful; see the notes after them.", "structure": {"cell": {"a": 4.004, "c": 12.109}, "sites": [["Pd", "1a", 0, 0, 0], ["Pd", "2e", 0, 0.5, 0.5], ["Pd", "2g", 0, 0, 0.3325], ["Pd", "4i", 0, 0.5, 0.168], ["In", "2h", 0.5, 0.5, 0.3376], ["Te", "1c", 0.5, 0.5, 0]], "relaxed_in": "r²SCAN", "starting_structure": "a calculated one from the Alexandria database"}, "values": {"sites": null}, "ground_state": {"method": "r²SCAN", "program": "dft", "energy_above_hull_meV_per_atom": 39, "magnetic_order": "none"}, "notes_on_the_results": {"notes": ["The gradients are for atoms at rest. Vzz is the tensor's principal value of largest size, in 10²¹ V/m², and η its asymmetry. C_Q is the size of eQVzz/h, for ¹¹⁵In, which has spin 9/2 and Q = +772 mb (Stone, IAEA, INDC(NDS)-0833, 2021). A site's number counts its element's sites in the structure's order. None is given as a value, since a gradient at In didn't settle.", "The gradient at In didn't settle, since its Vzz of about +0.15 changes by 0.07 on a coarser mesh of k-points.", "Vzz at other sites: Pd1 −10.1, Pd2 −4.39, Pd3 −5.69, Pd4 −7.43, Te +5.07.", "At another element's site that isn't called unsure, a coarser mesh of k-points may change the gradient by up to a quarter, or by 0.04 × 10²¹ V/m² where it is small."]}, "run_times": {"this_property": ["r²SCAN single point with electric field gradients (12 atoms, 968 k-points): 14 s on 16 vCPUs (AMD EPYC).", "r²SCAN single point with electric field gradients (12 atoms, 432 k-points): 27 s on 4 vCPUs (AMD EPYC).", "Together these used 5.5 vCPU-minutes."]}}